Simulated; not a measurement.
{"formula": "AlIr2O6", "space_group": "P321", "property": "band gap", "method": {"name": "HSE06, without phonons or spin–orbit coupling", "program": "dft", "known_error": "In our tests HSE06 left no gap in two magnets that are measured to have one of about 1 eV or more."}, "notes": ["The calculation keeps the crystal's symmetry, so it could miss a gap that needs orbitals or charges to order, or atoms to pair.", "Spin–orbit coupling, which is left out, can open a gap in a partly filled 4d or 5d shell.", "An atomic sphere holds only a third to three quarters of a 4d or 5d ion's spin.", "The remaining notes are on the crystal's structure and ground state.", "Without a U, r²SCAN can turn an insulating oxide or halide with moments into a metal.", "The magnetic orders were compared without spin–orbit coupling, which is strong on Ir, and can change which is lowest.", "r²SCAN can give a metal moments that are too large, or that the real one lacks, and can choose the wrong order."], "caution": "The crystal's structure or ground state is in some doubt; see the notes after the results.", "structure": {"cell": {"a": 8.5, "c": 4.258}, "sites": [["Al", "1a", 0, 0, 0], ["Al", "2d", "1/3", "2/3", 0.4931], ["Ir", "3e", 0.3459, 0, 0], ["Ir", "3f", 0.6805, 0, 0.5], ["O", "6g", 0.1025, 0.215, 0.2307], ["O", "6g", 0.1193, 0.5738, 0.2557], ["O", "6g", 0.2158, 0.4519, 0.7286]], "relaxed_in": "r²SCAN", "starting_structure": "a calculated one from the Alexandria database"}, "values": {"band_gap_eV": 0.0, "sizes_of_the_largest_moments_within_atomic_spheres_μB": {"Ir": 0.61, "O": 0.19}}, "ground_state": {"method": "r²SCAN", "program": "dft", "energy_above_hull_meV_per_atom": 56, "band_gap_eV": 0.0, "band_gap_with_spin_orbit_eV": 0.0, "magnetic_order": "antiferromagnetic", "kind_of_order_is_decided_in_this_method": false}, "notes_on_the_results": {"notes": ["The remaining notes are on the crystal's structure and ground state.", "The magnetic order is undecided, since the lowest states are too close to rank with confidence.", "In its magnetic order, a distortion strains the crystal by up to 0.3% and shifts atoms by up to 0.02 Å, which is averaged out in the structure that is given."]}, "run_times": {"this_property": ["HSE06 single point with band energies, 2 runs (54 atoms, 24 k-points, bands at 9 k-points, spin-polarised): 27 to 33 min each on 32 vCPUs (AMD EPYC).", "PBEsol+U single point, 6 runs (54 atoms, 6 k-points, spin-polarised): 19 to 58 s each on 4 vCPUs, summing to 3.5 min.", "PBEsol+U search for the lowest filling of the orbitals (54 atoms, 6 k-points, spin-polarised, light settings): 15 s on one H100 GPU.", "Together these used 32 vCPU-hours and 15 s of an H100."]}}